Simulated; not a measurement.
{"formula": "YScAsTe", "space_group": "R3m", "property": "optical response and colour of a metal", "method": {"name": "r²SCAN+rVV10", "program": "dft", "known_error": "In our tests on 21 metals, its reflectance near 633 nm missed the measured one by 4 percentage points in the median, but by 19 to 28 in copper, TiN and AuAl₂, and in an earlier test by 38 in VN."}, "notes": ["The spectrum is that of independent particles, without local fields or spin–orbit coupling. The free electrons' damping isn't calculated, but taken as 0.1 eV. The transitions between bands are smeared by 0.1 eV, and their lifetimes, which would smooth peaks and dips, are left out.", "A reflectance is a flat surface's at normal incidence, and the colour is that of its mirror reflection in daylight. They and ε are means over polarisations. The film is free-standing and has that mean ε, and the sunlight is AM1.5G. The sphere is far smaller than the wavelength, and a value for a range is a mean over photon energy. The dip is the lowest clear local minimum from 390 to 750 nm, and its place is only rough.", "The lowest plasmon is taken as the first energy at which ε₁ rises through zero with an ε₂ under 2, or under 5 if that zero is sharp. The strongest peak of energy loss can lie far higher."], "structure": {"cell": {"a": 4.024, "c": 21.118}, "sites": [["Y", "3a", 0, 0, 0], ["Sc", "3a", 0, 0, 0.1899], ["As", "3a", 0, 0, 0.5873], ["Te", "3a", 0, 0, 0.7664]], "relaxed_in": "r²SCAN+rVV10", "starting_structure": "a calculated one from the Alexandria database"}, "values": {"unscreened_plasma_energy_of_free_electrons_eV": 2.94, "least_unscreened_plasma_energy_over_polarisations_eV": 1.46, "polarisation_of_plasmon_and_onset": "across c", "lowest_plasmon_eV": 0.88, "interband_onset_eV": 0.95, "width_of_clear_window_above_plasmon_eV": 0.07, "reflectance_percent": {"450 nm": 34, "550 nm": 32, "633 nm": 34, "650 nm": 33}, "permittivity_at_633_nm": {"ε1": 9.2, "ε2": 8.2}, "dip_in_reflectance": {"wavelength_nm": 530, "reflectance_percent": 32}, "interband_ε2": {"0.5 eV": 0.0, "0.75 eV": 0.03, "1 eV": 2.7, "1.25 eV": 9.0, "1.5 eV": 13, "2 eV": 8.9, "3 eV": 9.2, "5 eV": 8.0}, "colour_CIELAB": {"L*": 65, "a*": 3, "b*": -1, "C*": 3}, "sunlight_absorbed_by_an_opaque_piece_percent": 62, "daylight_through_a_10_nm_film_percent": 43, "width_of_hyperbolic_range_eV": 0.45, "absorption_of_a_small_sphere_in_water_um2_per_um3": {"400 to 700 nm": 11, "700 to 1350 nm": 5.5}, "mean_interband_ε2_from_800_to_2500_nm": 4.9}, "ground_state": {"method": "r²SCAN+rVV10", "program": "dft", "energy_above_hull_meV_per_atom": 64, "magnetic_order": "none"}, "notes_on_the_results": {"notes": ["The free electrons' plasma energy is 2.94 eV (3.4 across c and 1.5 along c). The plasmon is given for light polarised across c, where the crystal conducts best. With the transitions between bands, the lowest plasmon lies at 0.88 eV, where that polarisation's ε₁ rises through zero and ε₂, with the free electrons' part, is 2.1. With such a loss a zero counts only if its width is under a fifth of its energy, and this one's width is 0.09 eV, which depends on the assumed damping. By axis, the lowest plasmons are: 0.88 eV across c and none under 8 eV (a zero at 0.33 eV is too damped) along c.", "Up to 8 eV, the mean ε₂ of the transitions between bands has local peaks of 13 at 1.5 eV, 11 at 3.8 eV and 9.0 at 5.9 eV. For light polarised across c, the ε₂ of the transitions between bands first reaches 1 at 0.95 eV. It stays under 1 from the plasmon up to 0.95 eV, which is a clear window of 0.07 eV, less than the transitions are smeared by.", "Between 0.5 and 5 eV, a small sphere of it in water absorbs with its most prominent peak at 0.81 eV, where its cross-section for each volume is 25 μm² per μm³ and ε is −3.5 + 2.3i for the polarisation that absorbs most. By 5 eV that cross-section has risen further, to 44. The sphere's plasmon needs ε₁ near −3.5 and a small ε₂.", "From 0.38 eV to 0.83 eV the crystal is hyperbolic: ε₁ is negative for one polarisation and positive for another, and in both larger in size than ε₂. The loss matters least at 0.54 eV, where ε is −27 + 7.3i across c and 12 + 1.3i along c. Its lower end is set by the positive ε₁, and just beyond it ε is 3.4 + 3.9i along c. Its upper end is set by the negative ε₁, and just beyond it ε is −2.0 + 2.1i across c."]}, "run_times": {"this_property": ["r²SCAN+rVV10 single point with independent-particle optics (4 atoms, 722 k-points, 361-point k-mesh for the optics, 66 bands, k·p interpolation between the k-points): 40 s on 4 vCPUs (AMD EPYC)."]}}